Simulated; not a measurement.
{"formula": "Sc2RuZn2", "space_group": "I4/mmm", "property": "Mössbauer parameters", "of": {"nucleus": "99Ru"}, "method": {"name": "r²SCAN", "program": "dft", "known_error": "In our tests its isomer shifts missed 11 measured ones by 0.06 mm/s on average, of a range of 1.9."}, "notes": ["The parameters are for atoms at rest. Velocities are for the γ ray of 89.4 keV. The coupling is eQVzz, for the excited level's tabulated quadrupole moment Q of +231 mb (Stone, IAEA, INDC(NDS)-0833, 2021).", "The isomer shift is against Ru metal, from the density at the nucleus by a straight line that is fitted to the measured shifts of 11 sites. Four of those are complex ions, which we calculated in salts of our own choice. We haven't compared this nucleus's calculated couplings with measured ones."], "structure": {"cell": {"a": 3.229, "c": 16.26}, "sites": [["Sc", "4e", 0, 0, 0.4066], ["Ru", "2a", 0, 0, 0], ["Zn", "4e", 0, 0, 0.2103]], "relaxed_in": "r²SCAN", "starting_structure": "a calculated one, made by putting other elements into a structure from the Materials Project or the Crystallography Open Database and relaxing it with the learned potential PET-OMat"}, "values": {"sites": {"Ru": {"isomer_shift_mm_per_s": 0.01, "quadrupole_coupling_mm_per_s": 0.72, "Vzz_1e21_V_per_m2": 9.31, "asymmetry": 0, "Vzz_axis": "along c"}}}, "ground_state": {"method": "r²SCAN", "program": "dft", "energy_above_hull_meV_per_atom": 44, "magnetic_order": "none"}, "notes_on_the_results": {"notes": ["By Löwdin's projections, Ru's d orbitals hold 7.55 electrons, and dxy + dx²−y² − (dxz + dyz)/2 − dz² is −0.04, with z along the axis of Vzz. These counts move charge from anions to cations, so they compare only between sites with like neighbours, and to about 0.03 electron. A positive imbalance makes Vzz more positive, but uneven p orbitals, which aren't counted, often outweigh it."]}, "run_times": {"this_property": ["r²SCAN single point with electric field gradients (5 atoms, 5,400 k-points): 10 s on 16 vCPUs (AMD EPYC).", "r²SCAN single point with electric field gradients (5 atoms, 2,304 k-points): 18 s on 4 vCPUs (AMD EPYC).", "r²SCAN single point (5 atoms, 1,125 k-points): 12 s on 4 vCPUs (AMD EPYC).", "Together these used 4.7 vCPU-minutes."]}}